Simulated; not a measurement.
{"formula": "Li2InRhO4", "space_group": "P2/m", "property": "effective masses", "method": {"name": "r²SCAN without spin–orbit coupling or phonons, as the bare bands' conductivity masses, averaged over each edge's carriers at 300 K", "program": "The DFT code and BoltzTraP2 26.3.1", "known_error": "We have no test on the edges of a gap that may lie between d levels, whose masses depend strongly on the functional."}, "notes": ["A carrier's mass is the harmonic mean over directions.", "The distance to the next band is the least at one k-point, among the states within 0.1 eV of the edge.", "Coordinates of k are in the reciprocal axes of the conventional cell.", "The remaining notes are on the crystal's structure and ground state.", "The gap of an oxide of Zn, Cd, In or tetravalent Sn in r²SCAN is often half the real one."], "caution": "Some of these results are doubtful; see the notes after them.", "values": {"electron_mass_mₑ": 1.0, "electron_masses_by_direction_mₑ": {"at 8° from the normal to the ab plane": 0.8, "along b": 1.2, "at 8° from a": 1.2}, "electron_density_of_states_mass_mₑ": 1.0, "effective_density_of_conduction_states_at_300_K_per_cm3": 2.6e+19, "conduction_bottom_at": "zone-boundary point k = (0.5, 0, −0.5)", "distance_to_the_next_conduction_band_eV": 1.02, "hole_mass_mₑ": 2.3, "hole_masses_by_direction_mₑ": {"at 6° from c": 1.5, "along b": 2.4, "at 6° from the normal to the bc plane": 4.6}, "hole_density_of_states_mass_mₑ": 2.5, "effective_density_of_valence_states_at_300_K_per_cm3": 9.7e+19, "valence_top_at": "zone-boundary point k = (0.5, 0, −0.5)", "distance_to_the_next_valence_band_eV": 0.52}, "structure": {"cell": {"a": 5.187, "b": 3.117, "c": 5.305, "beta": 109.64}, "sites": [["Li", "1a", 0, 0, 0], ["Li", "1f", 0, 0.5, 0.5], ["In", "1e", 0.5, 0.5, 0], ["Rh", "1g", 0.5, 0, 0.5], ["O", "2m", 0.2581, 0, 0.7463], ["O", "2n", 0.2684, 0.5, 0.2735]], "relaxed_in": "r²SCAN", "starting_structure": "a calculated one from the Alexandria database"}, "ground_state": {"method": "r²SCAN", "program": "dft", "energy_above_hull_meV_per_atom": 24, "magnetic_order": "none"}, "notes_on_the_results": {"notes": ["The gap of these bands, 1.69 eV, is well under HSE06's with spin–orbit coupling, 3.21, but HSE06 can overstate the gaps of such compounds, so either may be the nearer."]}, "run_times": {"this_property": ["r²SCAN single point with band energies, 5 runs (8 atoms, 120 k-points): from 10 s (bands at 146 k-points) to 18 s (bands at 320 k-points) on 4 vCPUs (Intel Xeon), summing to 70 s.", "BoltzTraP2, band interpolation and Boltzmann transport (8 atoms, 3 bands, 600 irreducible k-points): 12 s on 4 vCPUs (AMD EPYC).", "Together these used 5.5 vCPU-minutes."]}}